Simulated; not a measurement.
{"formula": "Na3WO4Cl", "space_group": "P4/nmm", "property": "relaxed structure and ground state", "method": {"name": "rVV10", "program": "VASP 6.6.1", "in_general": "The crystal is relaxed with density functional theory in VASP, a plane-wave PAW code, using rVV10, a nonlocal van der Waals functional, with spin. DFT starts from a learned potential's guess (PET-MAD or PET-OMat) where that lies near the starting structure, and from the starting structure too where the guess goes far. A few collinear magnetic orders are tried wherever a moment survives, and the relaxation keeps the starting symmetry unless such an order lowers it. All this is at 0 K, for perfectly ordered crystals, without zero-point energy, spin–orbit coupling or a Hubbard U. VASP gives the energies, forces and stresses, and our own optimiser moves the atoms and the cell, with the stress corrected for the finite cutoff."}, "values": {"volume_Å3_per_atom": 16.62, "density_g_per_cm3": 3.91, "formation_energy_eV_per_atom": -2.255, "band_gap_eV": 4.35, "least_direct_gap_eV": 4.38, "magnetic_order": "none"}, "structure": {"origin_choice": 2, "cell": {"a": 7.498, "c": 5.321}, "sites": [["Na", "2c", 0.25, 0.25, 0.3528], ["Na", "4d", 0, 0, 0], ["W", "2b", 0.75, 0.25, 0.5], ["O", "8i", 0.25, 0.5576, 0.2951], ["Cl", "2c", 0.25, 0.25, 0.8361]], "relaxed_in": "rVV10", "starting_structure": "a measured one from the Crystallography Open Database", "before_relaxation": {"space_group": "P4/nmm", "origin_choice": 2, "cell": {"a": 7.518, "c": 5.36}, "sites": [["Na", "2c", 0.25, 0.25, 0.3603], ["Na", "4d", 0, 0, 0], ["W", "2b", 0.75, 0.25, 0.5], ["O", "8i", 0.25, 0.5611, 0.3019], ["Cl", "2c", 0.25, 0.25, 0.8435]]}}, "measured": ["Measured at an unlisted temperature: a = 7.518 Å and c = 5.360 Å (Han et al., Journal of Solid State Chemistry, 2016; COD 1561544). The relaxed volume is 1.3% smaller. In the measured cell, the relaxed fractional coordinates put every atom within 0.05 Å of its measured place."], "notes_on_the_results": {"notes": ["Relaxed Na₃WO₄Cl: space group P4/nmm, 18 atoms in the primitive cell, 16.62 Å³ per atom, 3.91 g/cm³", "Neighbours: Na1 has 4 O at 2.33 Å and 2 Cl at 2.57 and 2.75 Å [NaO₄Cl₂ octahedron, angles 82 to 98°]. Na2 has 4 O at 2.48 Å and 2 Cl at 2.79 Å [NaO₄Cl₂ octahedron, angles 79 to 101°]. W has 4 O at 1.81 Å [WO₄ tetrahedron]. O has 1 W at 1.81 Å and 3 Na (1 at 2.33 and 2 at 2.48 Å). Cl has 6 Na (1 at 2.57, 1 at 2.75 and 4 at 2.79 Å). The shortest Na–Na distance is 3.25 Å and Na–W 3.76 Å.", "Formation energy: −2.255 eV per atom, from bcc Na (space group Im-3m), bcc W (space group Im-3m), O₂ molecules and Cl₂ molecules.", "Magnetism: no moments survive from a start with parallel spins.", "Band gap (rVV10): 4.35 eV, indirect, from Z to Γ. The least direct gap is 4.38 eV, at Γ."]}, "run_times": {"this_calculation": ["VASP, rVV10 single point, 2 runs (18 atoms): 65 s (72 k-points) and 4.3 min (16 k-points, spin-polarised, light settings) on 32 vCPUs (AMD EPYC).", "The learned potential PET-OMat, finite-difference Hessian to precondition DFT's relaxation (18 atoms): 10 s on 4 vCPUs (Intel Xeon).", "VASP, rVV10 relaxation (18 atoms, 16 k-points, 3 steps): 3.5 min on 32 vCPUs (AMD EPYC).", "VASP, rVV10 single point with band energies (18 atoms, 45 k-points, bands at 61 k-points): 4.9 min on 32 vCPUs (AMD EPYC).", "Together these used 7.4 vCPU-hours."]}}